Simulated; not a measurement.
{"material": "amorphous Sn₃₉Ga₂₂Zn₂₂Al₁₇ oxide", "nominal_atomic_percent": {"Al": 6.58, "Ga": 8.51, "O": 61.32, "Sn": 15.09, "Zn": 8.51}, "how_its_cells_were_made": "The learned potential PET-MAD-S 1.6 cooled 6 melts of about 100 atoms (starting temperature 3200 to 3600 K) at 70 to 80 K/ps, with its pressure corrected to DFT's, to 45% of their starting temperature, and then to 300 K in a few ps. VASP, in r²SCAN+rVV10 without spin, then relaxed each glass's atoms and volume at 0 K. Springs kept the hot anions from pairing. So fast a quench leaves more disorder than a real glass has, and the composition may really crystallise or unmix.", "cell": "Number 5 of 6. One cell's values scatter about the glass's.", "atoms_in_the_cell": {"Al": 7, "Ga": 9, "O": 62, "Sn": 15, "Zn": 8}, "structure": {"method": "A learned potential's quench, last relaxed in r²SCAN+rVV10 by our DFT code.", "cubic_cell_side_angstrom": 10.699, "positions_angstrom": {"Al": [[2.97, 4.74, 0.67], [6.17, 2.11, 4.48], [3.52, 2.32, 6.11], [1.03, 2.42, 4.94], [3.33, 2.61, 2.71], [5.06, 9.44, 0.93], [9.65, 6.89, 0.93]], "Ga": [[10.39, 10.0, 1.3], [7.56, 9.96, 3.25], [7.67, 9.04, 0.12], [2.27, 9.53, 9.79], [2.39, 10.4, 2.96], [8.25, 3.59, 7.91], [3.14, 7.61, 2.08], [5.78, 7.24, 4.18], [8.35, 9.99, 8.22]], "O": [[2.0, 10.14, 4.76], [4.48, 6.41, 7.92], [2.4, 1.24, 1.99], [10.25, 10.14, 7.87], [1.74, 2.18, 6.65], [2.45, 4.92, 9.54], [2.3, 7.2, 3.66], [10.69, 6.34, 2.24], [6.85, 5.79, 3.25], [4.94, 1.38, 5.67], [8.8, 1.78, 8.11], [2.77, 2.35, 4.42], [10.07, 8.64, 4.88], [4.87, 0.43, 0.32], [0.62, 4.55, 7.71], [7.64, 10.62, 9.78], [8.11, 6.18, 0.66], [6.13, 8.03, 0.27], [7.58, 9.41, 6.66], [0.33, 2.43, 3.28], [0.72, 2.44, 9.29], [9.77, 7.14, 7.21], [1.92, 8.05, 8.6], [2.58, 0.56, 9.45], [5.93, 2.37, 9.73], [10.55, 6.46, 10.11], [0.53, 9.38, 10.36], [9.16, 8.58, 1.22], [7.75, 1.94, 1.14], [6.96, 6.39, 5.86], [10.23, 1.1, 0.81], [7.31, 8.36, 4.09], [6.64, 4.46, 8.05], [3.75, 9.38, 2.2], [4.89, 7.11, 2.48], [3.78, 8.68, 10.37], [3.79, 3.16, 0.96], [8.62, 8.38, 9.22], [4.57, 6.08, 4.98], [1.7, 6.63, 6.0], [9.36, 6.11, 4.67], [9.28, 0.0, 3.07], [2.5, 6.53, 0.77], [7.84, 2.72, 3.94], [0.86, 4.36, 4.79], [8.98, 4.21, 6.33], [3.5, 4.19, 6.2], [5.12, 2.23, 2.99], [1.17, 3.97, 0.77], [6.17, 3.75, 5.39], [4.65, 5.61, 10.65], [3.97, 2.49, 7.89], [2.65, 4.47, 2.82], [6.38, 4.18, 0.94], [9.08, 3.97, 9.58], [10.38, 1.4, 5.62], [9.32, 3.97, 2.18], [5.19, 10.28, 7.91], [0.98, 9.31, 2.37], [6.8, 0.37, 4.51], [6.68, 9.96, 1.68], [4.73, 8.7, 5.19]], "Sn": [[0.5, 4.43, 2.64], [7.83, 4.69, 4.6], [3.42, 6.84, 9.5], [5.38, 5.21, 6.63], [5.73, 2.2, 1.05], [10.62, 5.59, 6.21], [0.09, 1.42, 7.63], [2.73, 5.43, 4.72], [9.18, 1.96, 2.58], [0.33, 4.49, 9.67], [6.22, 6.2, 1.3], [8.47, 7.79, 5.68], [5.71, 10.2, 6.01], [10.56, 8.11, 8.84], [4.56, 1.03, 9.08]], "Zn": [[0.36, 7.77, 3.51], [2.74, 8.4, 5.31], [5.64, 4.29, 9.65], [2.49, 3.78, 7.95], [10.67, 10.39, 4.83], [8.26, 4.21, 0.6], [1.5, 1.65, 0.26], [8.7, 1.51, 10.16]]}}, "density": {"method": "The volume that VASP's r²SCAN+rVV10 gave after the learned potential's quench.", "known_error": "It was 4% from the measured density (root mean square) in 45 oxide glasses and dense films.", "g_per_cm3": 5.58}, "thermal_conductivity": {"method": "Calculated by the harmonic theory of Allen and Feldman, in r²SCAN+rVV10 without spin, by our plane-wave PAW DFT code. That relaxed the cell's atoms again at its volume, to 0.003 eV/Å, and found its force constants by perturbation theory, at 500 eV and Γ. They were interpolated to 4×4×4 wavevectors, with the long-ranged forces of the Born charges. A mode's diffusivity sums its couplings to the others by the heat flux, and we gave that sum's delta function a Gaussian's standard deviation of 1.2 meV, which is four spacings of the lower half of the modes. The modes have Bose–Einstein statistics, and the structure is frozen at every temperature. Anharmonicity, the long free paths of sound waves, any electrons' heat and a film's interfaces are left out.", "known_error": "It usually reads low, and it failed its check on films. For about 55 bulk oxide glasses at room temperature, it gave a median 0.8 of the measured value, and 0.65 to 1.1 for eight in ten. About a quarter of those were measured as diffusivities, which we multiplied by our own heat capacities. For 19 oxide and nitride films the median was 0.8 too, but that range was 0.5 to 1.6, and it predicted the changes between one laboratory's films no better than assuming none. In–Zn and In–Ga–Zn oxides read 0.45 to 0.75, and no oxide of Hf or Zr could be checked. Other temperatures are nearly unchecked, and the cold values can be much lower still, as Si₃N₄'s was at 100 K.", "cautions": ["Some of these results are doubtful; see the notes after them."], "at_300_k_w_per_m_k": 0.811, "along_x_y_and_z_at_300_k_w_per_m_k": [0.849, 0.769, 0.814], "by_temperature_w_per_m_k": {"100 K": 0.421, "150 K": 0.572, "200 K": 0.679, "250 K": 0.756, "300 K": 0.811, "400 K": 0.88, "500 K": 0.919, "600 K": 0.942}, "notes_on_the_results": {"cautions": ["In this cell, the Bragg reflections are near or over our limit for a glass, so there may be some crystalline order."]}}, "dielectric_response": {"method": "Perturbation theory in r²SCAN+rVV10 by our DFT code, on a shifted 2×2×2 mesh, with the ions' part from the harmonic modes at Γ. One soft mode can dominate that part in a cell.", "known_error": "These weren't themselves checked against measurements. In 356 oxide cells both constants were a median 2% above those of a method in VASP, whose static constant erred by about 25% against measured oxides. That one was 1.6 to 1.8 times too high for five of nine films with much La or Zr, and only 0.4 to 0.6 of the four highest measured constants, those of Nb₂O₅, SrTa₂O₆, LaLuO₃ and a bismuth borate.", "electronic_dielectric_constant": 3.79, "static_dielectric_constant": 11.5, "mean_born_charges_e": {"Al": 2.97, "Ga": 2.9, "O": -2.01, "Sn": 4.03, "Zn": 2.16}}, "run_times": ["r²SCAN+rVV10 relaxation, perturbation theory with a field and Allen–Feldman sums in our DFT code (101 atoms): 609 s on 16 vCPUs (AMD EPYC)."]}